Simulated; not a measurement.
{"formula": "FeAsO4", "space_group": "I-4", "property": "Bader charges", "method": {"name": "r²SCAN+U (U = 2.5 eV on Fe), with Bader's analysis of the density", "program": "our DFT code", "known_error": "In our tests on over 100 crystals, our DFT code's and VASP's mean charges of an element differed by 0.01 e in the median, and by about 0.3 e at most, in perchlorates, where our DFT code's match a calculation with all the electrons."}, "notes": ["A Bader charge is not an oxidation state: in a salt it's usually smaller, and in an alloy it also counts how the atoms share the space.", "Our own script averages the atoms' charges, and gives any maximum of the density on a bond between two like atoms of a non-metal or metalloid to those atoms.", "The remaining notes are on the crystal's structure and ground state.", "In our tests on oxides, the gap in r²SCAN with a U missed measured ones by 0.5 eV on average, and was about as often too wide as too narrow.", "r²SCAN+U can choose the wrong magnetic order, or give one to a crystal that really has none."], "caution": "The crystal's structure or ground state is in some doubt; see the notes after the results.", "structure": {"cell": {"a": 5.233, "c": 7.803}, "sites": [["Fe", "2a", 0, 0, 0], ["As", "2c", 0, 0.5, 0.25], ["O", "8g", 0.1341, 0.2696, 0.1294]], "relaxed_in": "r²SCAN+U (U = 2.5 eV on Fe)", "starting_structure": "a calculated one from the Alexandria database"}, "values": {"mean_charges_e": {"Fe": 1.94, "As": 2.89, "O": -1.21}, "mean_basin_volumes_Å3": {"Fe": 10.1, "As": 7.9, "O": 19.2}}, "ground_state": {"method": "r²SCAN+U", "program": "our DFT code", "energy_above_hull_meV_per_atom": 46, "magnetic_order": "antiferromagnetic"}, "notes_on_the_results": {"notes": ["The basins leave out 11% of the cell, where the density is under 0.001 electrons per bohr³.", "The remaining notes are on the crystal's structure and ground state.", "The crystal lies 46 meV per atom above another structure of this formula, one from our own calculations in space group Pbcn.", "Another structure of this formula, a measured one (COD 1544550) in space group P2_1/c, lies 44 meV per atom below the crystal."]}, "run_times": {"this_property": ["Our DFT code, r²SCAN+U single point with Bader charges (12 atoms, 200 k-points, spin-polarised): 15 s on 16 vCPUs (Intel Xeon)."]}}